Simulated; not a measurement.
{"formula": "Ba2Nb6O15(TeO3)2", "space_group": "C2/m", "property": "quasiparticle band gap", "method": {"name": "G₀W₀ from r²SCAN, without phonons or spin–orbit coupling, but for the values that name the coupling", "program": "dft", "known_error": "In our tests on 47 oxides of early transition metals, G₀W₀ from r²SCAN was nearly always too wide: by 0.3 eV on average against ten band gaps, and by 1.2 against 37 edges of absorption. With Ti, V or Cr that is probably partly because our basis is incomplete."}, "notes": ["For the gap with spin–orbit coupling, each band edge is moved as the coupling moves it in r²SCAN.", "Excitons absorb light below this gap: by some tens of meV in a covalent semiconductor, by up to several tenths of an eV in an oxide, and by 1 to 4 eV where molecular ions or separate groups, such as NO₂⁻ or VO₄³⁻, hold them.", "The DFT code gives the quasiparticle levels, and our own scripts extrapolate them in plane waves and k-points and interpolate them onto a denser mesh of k-points.", "Coordinates of k are in the reciprocal axes of the conventional cell."], "caution": "Some of these results are doubtful; see the notes after them.", "values": {"band_gap_eV": 3.9, "gap_type": "direct, or nearly so", "valence_top_at": "zone-boundary point k = (1, 0, −0.5)", "conduction_bottom_at": "zone-boundary point k = (1, 0, −0.5)", "least_direct_gap_eV": 3.9, "numerical_error_eV": 0.07, "quasiparticle_weight_at_valence_top": 0.74, "quasiparticle_weight_at_conduction_bottom": 0.78, "gap_between_the_same_states_in_r²SCAN_eV": 2.76, "gap_between_the_same_states_with_bare_exchange_eV": 13.0, "band_gap_with_spin_orbit_eV": 3.88, "gap_type_with_spin_orbit": "indirect, but nearly direct", "conduction_bottom_with_spin_orbit_at": "zone-boundary point k = (0, 0, 0.5)", "least_direct_gap_with_spin_orbit_eV": 3.91}, "structure": {"cell": {"a": 16.757, "b": 5.705, "c": 9.645, "beta": 96.78}, "sites": [["Ba", "4i", 0.1393, 0, 0.5285], ["Nb", "4i", 0.0982, 0, 0.9155], ["Nb", "4i", 0.3234, 0, 0.8308], ["Nb", "4i", 0.4808, 0, 0.3369], ["Te", "4i", 0.2746, 0, 0.2493], ["O", "2a", 0, 0, 0], ["O", "4h", 0, 0.2788, 0.5], ["O", "4i", 0.2095, 0, 0.8496], ["O", "4i", 0.358, 0, 0.3975], ["O", "4i", 0.4183, 0, 0.7209], ["O", "8j", 0.0659, 0.2408, 0.7788], ["O", "8j", 0.145, 0.2489, 0.0535], ["O", "8j", 0.2183, 0.2407, 0.331]], "relaxed_in": "r²SCAN", "starting_structure": "a measured one from the Crystallography Open Database"}, "ground_state": {"method": "r²SCAN", "program": "dft", "energy_above_hull_meV_per_atom": 0, "band_gap_eV": 2.74, "band_gap_with_spin_orbit_eV": 2.73, "magnetic_order": "none"}, "notes_on_the_results": {"notes": ["Other k-points, in another valley or along a flat band, lie so near an edge in energy that whether the gap is direct is too close to tell. Taken at face value, the valence band is 0.02 eV lower at the zone-boundary point k = (1, 0, 0) than at the zone-boundary point k = (1, 0, −0.5), and the conduction band is about as high at the zone-boundary point k = (0, 0, 0.5) as at the zone-boundary point k = (1, 0, −0.5).", "In r²SCAN the conduction-band bottom is at a point near k = (0, 0.07, 0.5), where G₀W₀'s band is too near its own bottom to tell which is lower.", "On 12 k-points, with the screening and the empty bands cut off at 100 eV, G₀W₀'s gap is an unconverged 3.70 eV. Extrapolating the mesh, from 6 and 12 points, changes that by −0.02 eV. Extrapolating the basis, by runs with harder PAW files and cutoffs of up to 260 eV on a coarser mesh, and by a remainder that is fitted to higher cutoffs in small cells, changes it by +0.23 eV. An edge lies between the mesh's points, where the correction is interpolated. The numerical error is about ±0.07 eV, mostly from the basis.", "Spin–orbit coupling changes r²SCAN's gap by under 0.02 eV."]}, "run_times": {"this_property": ["G₀W₀@r²SCAN quasiparticle energies with their ground state, 3 runs (31 atoms): from 30 s (6 k-points, 1,168 bands, 100 eV screening cutoff) to 73 s (3 k-points, 2,331 bands, 165 eV screening cutoff) on 16 vCPUs (AMD EPYC), summing to 2.6 min.", "G₀W₀@r²SCAN quasiparticle energies with their ground state, 2 runs (31 atoms, 3 k-points): 43 s (1,168 bands, 100 eV screening cutoff) and 90 s (1,247 bands, 105 eV screening cutoff) on 4 vCPUs (AMD EPYC).", "G₀W₀@r²SCAN quasiparticle energies with their ground state (31 atoms, 3 k-points, 4,486 bands, 260 eV screening cutoff): 2.5 min on 60 vCPUs (AMD EPYC).", "r²SCAN single point with band energies, 2 runs (31 atoms, 24 k-points): 17 s (bands at 2 k-points) and 19 s (bands at 4 k-points) on 4 vCPUs (AMD EPYC).", "r²SCAN+SOC single point with band energies (31 atoms, 24 k-points, with a search for the band edges over many further k-points): 41 s on 16 vCPUs (AMD EPYC).", "Together these used 3.5 vCPU-hours."]}}